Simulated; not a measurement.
{"material": "amorphous Hf₅₂Sr₃₉Y₉ oxynitride with 7% N", "nominal_atomic_percent": {"Hf": 20.7, "N": 4.21, "O": 55.98, "Sr": 15.53, "Y": 3.58}, "how_its_cells_were_made": "The learned potential PET-MAD-S 1.6 cooled 6 melts of about 101 atoms (starting temperature 4400 to 4500 K) at 98 to 99 K/ps, with its pressure corrected to DFT's, to 45% of their starting temperature, and then to 300 K in a few ps. VASP, in r²SCAN+rVV10 without spin, then relaxed each glass's atoms and volume at 0 K. Springs kept the hot anions from pairing. So fast a quench leaves more disorder than a real glass has, and the composition may really crystallise or unmix.", "cell": "Number 2 of 6. One cell's values scatter about the glass's.", "atoms_in_the_cell": {"Hf": 22, "N": 5, "O": 57, "Sr": 16, "Y": 3}, "structure": {"method": "A learned potential's quench, last relaxed in r²SCAN+rVV10 by our DFT code.", "cubic_cell_side_angstrom": 11.506, "positions_angstrom": {"Hf": [[5.32, 1.15, 0.59], [9.61, 2.58, 4.26], [0.77, 3.75, 2.37], [10.07, 8.04, 6.16], [3.12, 2.07, 7.53], [1.64, 3.76, 10.54], [0.96, 6.82, 4.43], [0.61, 9.19, 0.99], [10.01, 9.91, 9.57], [8.66, 3.89, 0.72], [7.87, 0.69, 2.25], [6.18, 6.78, 1.95], [7.47, 9.0, 4.17], [8.84, 4.67, 9.18], [6.1, 3.42, 2.57], [2.12, 9.7, 7.99], [1.96, 9.79, 4.53], [7.83, 1.32, 10.14], [2.55, 5.55, 8.01], [10.63, 10.99, 3.54], [2.33, 6.58, 1.64], [1.0, 1.9, 5.1]], "N": [[7.87, 3.34, 10.31], [2.34, 8.27, 0.51], [7.19, 5.02, 1.62], [0.72, 10.01, 2.83], [5.94, 1.36, 2.58]], "O": [[5.85, 7.75, 3.78], [11.38, 3.65, 4.45], [1.08, 2.91, 6.92], [5.78, 1.42, 10.11], [1.34, 2.53, 0.81], [9.93, 3.51, 8.07], [11.16, 1.51, 2.96], [10.47, 1.57, 5.92], [5.95, 8.01, 0.47], [3.46, 10.7, 3.65], [7.09, 0.1, 0.31], [1.37, 5.12, 0.61], [7.06, 10.32, 2.74], [0.19, 2.44, 10.11], [0.43, 9.41, 9.06], [0.54, 8.49, 5.63], [4.92, 1.35, 7.28], [0.47, 7.35, 2.34], [2.41, 7.57, 8.17], [10.43, 8.63, 11.3], [9.66, 11.0, 1.76], [7.17, 5.2, 8.3], [1.77, 5.3, 3.26], [9.69, 9.46, 7.59], [3.09, 9.89, 6.26], [1.61, 5.71, 6.06], [5.76, 4.05, 4.41], [5.44, 8.31, 8.12], [3.82, 4.11, 7.28], [8.86, 1.83, 0.63], [10.11, 6.56, 7.7], [7.78, 1.09, 8.17], [9.52, 5.43, 10.93], [10.5, 6.38, 4.89], [9.92, 0.37, 9.87], [0.9, 4.88, 8.88], [4.27, 6.15, 1.96], [3.28, 5.4, 9.89], [8.12, 2.88, 2.79], [2.64, 7.9, 3.94], [8.08, 9.56, 9.75], [0.75, 11.42, 4.98], [2.98, 1.78, 5.56], [3.48, 10.07, 9.27], [6.53, 10.09, 5.64], [3.01, 2.64, 9.63], [4.95, 3.13, 0.84], [8.09, 7.65, 5.76], [2.06, 2.65, 3.46], [10.35, 4.16, 1.84], [9.53, 9.57, 4.65], [3.86, 11.41, 0.7], [8.76, 0.69, 4.12], [8.79, 3.82, 5.54], [1.74, 0.44, 8.01], [0.74, 11.05, 0.25], [8.1, 7.64, 2.59]], "Sr": [[2.41, 0.37, 10.36], [5.26, 3.93, 10.06], [4.69, 8.16, 5.92], [3.38, 4.23, 4.79], [2.17, 0.63, 2.23], [7.95, 5.68, 4.44], [8.64, 11.3, 6.37], [6.71, 3.15, 6.91], [8.0, 9.35, 0.64], [0.18, 7.05, 9.72], [7.59, 7.67, 8.22], [4.37, 9.38, 1.96], [4.99, 0.43, 4.88], [5.7, 10.78, 8.4], [4.16, 7.84, 10.11], [9.94, 6.62, 1.53]], "Y": [[10.93, 1.21, 0.41], [11.13, 1.68, 8.16], [10.99, 4.68, 6.52]]}}, "density": {"method": "The volume that VASP's r²SCAN+rVV10 gave after the learned potential's quench.", "known_error": "It was 4% from the measured density (root mean square) in 45 oxide glasses and dense films.", "g_per_cm3": 7.17}, "thermal_conductivity": {"method": "Calculated by the harmonic theory of Allen and Feldman, in r²SCAN+rVV10 without spin, by our plane-wave PAW DFT code. That relaxed the cell's atoms again at its volume, to 0.003 eV/Å, and found its force constants by perturbation theory, at 500 eV and Γ. They were interpolated to 4×4×4 wavevectors, with the long-ranged forces of the Born charges. A mode's diffusivity sums its couplings to the others by the heat flux, and we gave that sum's delta function a Gaussian's standard deviation of 0.91 meV, which is four spacings of the lower half of the modes. The modes have Bose–Einstein statistics, and the structure is frozen at every temperature. Anharmonicity, the long free paths of sound waves, any electrons' heat and a film's interfaces are left out.", "known_error": "It usually reads low, and it failed its check on films. For about 55 bulk oxide glasses at room temperature, it gave a median 0.8 of the measured value, and 0.65 to 1.1 for eight in ten. About a quarter of those were measured as diffusivities, which we multiplied by our own heat capacities. For 19 oxide and nitride films the median was 0.8 too, but that range was 0.5 to 1.6, and it predicted the changes between one laboratory's films no better than assuming none. In–Zn and In–Ga–Zn oxides read 0.45 to 0.75, and no oxide of Hf or Zr could be checked. Other temperatures are nearly unchecked, and the cold values can be much lower still, as Si₃N₄'s was at 100 K.", "at_300_k_w_per_m_k": 0.693, "along_x_y_and_z_at_300_k_w_per_m_k": [0.649, 0.76, 0.67], "by_temperature_w_per_m_k": {"100 K": 0.385, "150 K": 0.506, "200 K": 0.592, "250 K": 0.652, "300 K": 0.693, "400 K": 0.743, "500 K": 0.771, "600 K": 0.787}}, "dielectric_response": {"method": "Perturbation theory in r²SCAN+rVV10 by our DFT code, on a shifted 2×2×2 mesh, with the ions' part from the harmonic modes at Γ. One soft mode can dominate that part in a cell.", "known_error": "These weren't themselves checked against measurements. In 356 oxide cells both constants were a median 2% above those of a method in VASP, whose static constant erred by about 25% against measured oxides. That one was 1.6 to 1.8 times too high for five of nine films with much La or Zr, and only 0.4 to 0.6 of the four highest measured constants, those of Nb₂O₅, SrTa₂O₆, LaLuO₃ and a bismuth borate.", "electronic_dielectric_constant": 3.94, "static_dielectric_constant": 18.1, "mean_born_charges_e": {"Hf": 4.44, "N": -2.84, "O": -2.37, "Sr": 2.53, "Y": 3.8}}, "run_times": ["r²SCAN+rVV10 relaxation, perturbation theory with a field and Allen–Feldman sums in our DFT code (103 atoms): 928 s on 16 vCPUs (AMD EPYC)."]}